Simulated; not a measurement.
{"material": "amorphous Sb₃₃Se₄₅Te₂₂", "family": "infrared chalcogenide glasses", "design": {"base": "Se", "second": "Sb", "second_percent": 33, "third": "Te", "third_percent": 22, "fourth": null, "fourth_percent": 0}, "nominal_atomic_percent": {"Sb": 33.0, "Se": 45.0, "Te": 22.0}, "method": "One cell of this glass. A learned potential (a NEP) made a melt of about 100 atoms at 1400 K. The DFT code then cooled it on r²SCAN+rVV10's own forces, from 1200 to 300 K at 14 K/ps under 0.3 GPa, at Γ, with large-core PAW datasets, a cutoff of 300 eV, a smearing of 0.15 eV, steps of 10 fs and a loose convergence of the electrons. It then relaxed the atoms and the volume at 0 K, with its usual datasets. One cell's values scatter about the glass's. The load was chosen to bring six trial glasses near their measured densities when a learned potential cooled them. So fast a quench leaves more disorder than a real glass has, and the composition may really crystallise or unmix. The DFT code calculated the cells in r²SCAN+rVV10 at Γ, without spin. A cell counts as relaxed if no force is over 0.15 eV/Å. A learned potential proposes how the ions follow a strain or a field, and directions in which it slides are pinned. That can leave one cell's modulus a fifth too high. The moduli are Voigt's averages, an upper bound. Neighbours are counted within 0.4 Å of the sum of their covalent radii but not across four-membered rings, and their means are over the atoms. The mean bond length averages each kind of bond's median. The formation energy is from the elements' crystals, in the same build and at the same cutoff but on their own k-meshes, with no correction. The electrons' responses are plain r²SCAN's. ε∞ and the Born charges are by perturbation theory, on a shifted 2×2×2 mesh. The spectrum is the DFT code's, of independent electrons on a 2×2×2 mesh, with the empty bands raised by HSE06's shift. Tauc's line is fitted where α is 100,000 to 400,000 per cm. The index is at 1550 nm, from that spectrum alone. The index leaves out the defects' absorption, below the Tauc gap or under 0.25 eV in r²SCAN. From that cut up to the foot of the range of Tauc's fit, or to 0.2 eV above the cut if that is higher, ε₂ is capped by a curve of Tauc's form, (1 − cut/E)², which is scaled to meet the spectrum there, so that ε₂ falls to zero with no step. That shape is a choice. The cut, and the share of ε₂ that the cap keeps, are the whole glass's. A nearly gapless cell's index can be a fifth from the others'. In plain r²SCAN this cell's gap is 1.10 eV at Γ, but 0.92 eV on the spectrum's mesh, so a gap at Γ overstates its band gap.", "check_against_measurements": "None of these values has been checked against measurements.", "atoms_in_the_cell": {"Sb": 34, "Se": 46, "Te": 22}, "density_g_per_cm3": 5.261, "youngs_modulus_gpa": null, "mean_coordination": 2.412, "mean_bond_length_angstrom": 2.678, "formation_energy_ev_per_atom": -0.103, "static_dielectric_constant": 22.452, "refractive_index": 3.427, "tauc_gap_ev": 1.208, "bulk_modulus_gpa": null, "shear_modulus_gpa": null, "electronic_dielectric_constant": 11.571, "hse06_gap_between_levels_at_gamma_ev": 1.461, "failures": [], "structure_relaxed_by_dft": {"cubic_cell_side_angstrom": 14.947, "positions_angstrom": {"Sb": [[8.453, 7.27, 14.55], [3.203, 6.004, 4.259], [12.728, 3.11, 12.038], [1.391, 0.865, 1.115], [14.825, 8.093, 4.801], [8.641, 1.659, 12.272], [6.311, 7.763, 7.714], [9.42, 7.687, 10.361], [9.914, 6.361, 3.304], [9.408, 14.077, 5.326], [7.832, 10.063, 4.933], [1.012, 11.231, 7.33], [8.096, 13.014, 13.018], [13.513, 6.916, 11.223], [14.894, 3.952, 5.22], [7.726, 12.131, 8.178], [6.625, 3.453, 7.546], [12.022, 6.458, 7.402], [1.536, 3.925, 12.103], [4.899, 1.535, 11.74], [4.63, 6.715, 0.508], [11.799, 10.154, 13.551], [0.138, 12.223, 11.492], [12.397, 0.913, 7.765], [5.852, 6.065, 11.3], [13.338, 10.932, 1.838], [11.659, 10.687, 6.797], [1.641, 8.681, 0.906], [3.695, 9.609, 11.384], [2.333, 14.09, 12.111], [0.527, 14.366, 4.495], [10.182, 2.81, 5.068], [2.507, 7.653, 8.244], [3.892, 11.669, 1.741]], "Se": [[10.907, 3.055, 7.605], [6.551, 5.381, 13.761], [2.241, 8.715, 5.818], [14.036, 11.288, 5.582], [11.776, 4.635, 4.13], [9.861, 5.376, 0.875], [4.397, 5.945, 7.729], [14.581, 6.059, 6.865], [5.681, 8.587, 5.382], [4.173, 9.615, 8.708], [0.029, 1.928, 12.741], [13.692, 4.582, 10.065], [7.689, 5.317, 4.052], [1.083, 9.852, 11.029], [8.102, 14.452, 10.902], [2.287, 1.166, 3.566], [2.861, 10.614, 14.523], [6.864, 3.034, 10.938], [6.337, 0.173, 8.162], [12.37, 8.463, 1.853], [12.716, 8.295, 9.108], [8.737, 5.383, 9.562], [0.777, 6.195, 3.199], [6.955, 0.939, 14.129], [9.995, 13.439, 7.82], [6.789, 12.332, 5.734], [6.117, 2.707, 5.112], [3.699, 8.483, 2.474], [11.461, 8.299, 5.623], [8.803, 9.792, 7.498], [3.368, 2.434, 9.808], [7.105, 8.356, 11.531], [11.299, 14.23, 13.716], [4.203, 13.941, 0.517], [11.632, 0.637, 4.797], [0.523, 5.653, 13.973], [0.17, 13.643, 1.966], [0.724, 10.105, 2.886], [5.77, 11.81, 12.824], [6.773, 7.828, 1.486], [2.425, 3.983, 5.826], [8.366, 1.467, 7.813], [7.533, 13.547, 2.192], [14.91, 2.952, 1.992], [3.343, 7.009, 11.639], [14.267, 10.637, 14.358]], "Te": [[6.797, 11.067, 1.886], [9.742, 1.523, 1.963], [2.598, 12.773, 5.569], [4.256, 4.45, 2.14], [9.928, 9.287, 1.608], [4.495, 12.833, 10.829], [9.149, 10.925, 11.302], [11.829, 11.651, 11.166], [8.309, 5.594, 6.662], [10.632, 12.117, 0.326], [3.664, 3.096, 13.762], [1.925, 0.22, 9.532], [13.678, 4.427, 0.322], [10.994, 6.522, 12.487], [5.248, 14.623, 2.794], [11.9, 0.865, 10.605], [8.087, 3.067, 0.383], [14.468, 13.138, 8.855], [10.701, 11.76, 4.341], [11.996, 1.046, 0.457], [0.025, 2.009, 7.368], [4.798, 0.731, 6.076]]}}, "notes_on_the_results": {"why_null": "Values of youngs_modulus_gpa, bulk_modulus_gpa and shear_modulus_gpa that aren't known to be sound are left out."}, "run_times": ["melt and quench on a learned NEP in LAMMPS, and an anneal on PET-MAD-S 1.6, of which only 4 hot melts are used here, 6 runs (98 to 102 atoms): 1,035 to 1,660 s each on 4 vCPUs (AMD EPYC).", "r²SCAN+rVV10 dynamics in the DFT code, for one of a quench's four stages, 16 runs (98 to 102 atoms): 164 to 405 s each on one H100.", "r²SCAN+rVV10 relaxation, 4 runs (98 to 102 atoms): 329 to 728 s each on 8 vCPUs (Intel Xeon).", "r²SCAN optical spectrum and HSE06 levels in the DFT code, 4 runs (98 to 102 atoms): 134 to 274 s each on 16 vCPUs (AMD EPYC, Intel Xeon).", "r²SCAN+rVV10 elastic constants in the DFT code, with the ions' moves proposed by the learned potential PET-MAD-S 1.6, 4 runs (98 to 102 atoms): 158 to 251 s each on 16 vCPUs (AMD EPYC).", "r²SCAN response to a field in the DFT code, 4 runs (98 to 102 atoms): 23 to 25 s each on one H100.", "r²SCAN+rVV10 force constants in the DFT code, along moves proposed by the learned potential PET-MAD-S 1.6, 4 runs (98 to 102 atoms): 136 to 289 s each on 16 vCPUs (AMD EPYC, Intel Xeon)."]}